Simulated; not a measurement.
{"material": "amorphous SiO₂/largely crystalline HfO₂ with an oxide layer of 75% Zr and 25% Gd", "family": "dipole layers between amorphous silica and largely crystalline hafnia", "design": {"dopant": "Gd", "codopant": "Zr", "share": 75}, "added_cations_1e14_per_cm2": {"Gd": 1.81, "Zr": 5.44}, "method": "Learned potentials made this structure. NEP89 quenched the two films, and PET-MAD relaxed them, and then, with every mass set to 25 u, melted the middle of the stack at 5000 K, held it at 3200 K for 4.5 ps, cooled it to 1400 K in 9 ps and then to 100 K, and relaxed it. r²SCAN in VASP at 420 eV (PAW, Γ point, dipole correction) then relaxed it for up to 12 steps, towards 0.12 eV/Å. Atoms tagged 0 stayed where the potentials put them, and those tagged 2 moved as one body. A threshold shift is the vacuum step of a blank, which is the same stack with a layer of HfO₂, less this stack's. The learned potential is poor for open 4f shells, so it melted Y in place of Gd, and only the DFT relaxation tells the two apart. There Gd is trivalent, with its 4f electrons held in the core, so their levels are left out of the gap. Our DFT code has no PAW file of Eu, Gd or Yb with 4f in the core, so VASP calculated these cells. The undoped ones are our DFT code's.", "check_against_measurements": "This method missed its check: for six elements, differences between mean shifts were 0.32 V off, where 0.25 was allowed and predicting no change gives 0.44. That supports a large change's direction, and not its size. The other quantities are unchecked. Measured with Gd alone, in other stacks: about −0.35 V from a cap of unknown dose, though +0.11 V without the gate's silicon overlayer (Caraveo-Frescas et al., Applied Physics Letters, 2012). No measured shift was compared for Zr.", "limits": "There is no silicon channel, gate metal or fixed charge, and the layer was put at the interface by hand. The potentials have no explicit long-range electrostatics. PET-MAD's energies favour large dipoles more than r²SCAN's do, so it probably exaggerates differences between layers. The slab's free faces can set its gap. The melt's height is fixed by an assumed volume for each oxide, which the added thickness mostly repeats.", "note": "This is one small glass. Its step scatters from glass to glass by 0.6 to 1.2 V, depending on the layer, so only the mean of many is a prediction. A state's shares are of its weight inside VASP's PAW spheres, and another division would give other shares.", "zero_of_the_shifts": "The blank only adds HfO₂ to HfO₂, which should shift nothing, yet its vacuum step lies 0.26 ± 0.05 V from that of the stack with no layer, for an unknown cause. So the zero of these shifts is unsure by about that much, and those from the blank were mostly more negative than the measured ones. This layer's mean shift is negative from the blank and positive from the stack with no layer, so the calculation doesn't show which way it moves a threshold.", "threshold_shift_of_all_cells_V": {"mean": -0.094, "standard_error": 0.072, "cells": 128, "mean_from_the_stack_with_no_layer": 0.171}, "r2SCAN": {"vacuum_step_hafnia_less_silica_eV": -1.431, "slab_gap_eV": 3.872, "highest_filled_state_shares": {"O": 0.97, "Si": 0.0, "Hf": 0.0, "Zr": 0.01, "Gd": 0.03}, "lowest_empty_state_shares": {"O": 0.12, "Si": 0.0, "Hf": 0.11, "Zr": 0.73, "Gd": 0.04}, "threshold_shift_V": 0.043, "largest_force_left_eV_per_angstrom": 0.076, "dopants": {"Gd": {"effective_coordination_number": 5.51, "oxygen_bond_angstrom": 2.326, "share_of_its_oxygens_on_Si": 0.15, "share_of_its_oxygens_on_Hf": 0.62}, "Zr": {"effective_coordination_number": 5.11, "oxygen_bond_angstrom": 2.076, "share_of_its_oxygens_on_Si": 0.31, "share_of_its_oxygens_on_Hf": 0.54}}, "Si_O_Si_bridges": 44, "oxygens_on_one_Si": 8, "O_O_bonds": 0}, "structure_from_the_learned_potentials": {"cell_angstrom": [10.5, 10.5, 29.0], "elements": "O O O Si O O Si Si O O O O O O Si O O Si Si O O O Si O O Si Si Si Si O O O Si Si O O O O O O O O O Si O Si O O O O O O Si Si Si O Si O Si O Si O O Si O Si Si O O O O O O O Hf O O O Hf O O O Hf O O O O Hf Hf Hf O Hf Hf Hf O Hf Hf O Hf O Hf Hf O O O Hf Hf O O O O O Hf O O O Hf O O O Hf Hf O Hf O Hf Hf O O O O O O O O O Hf O O O O O O O Zr Gd O Gd Zr O O O Zr O O O O O O Zr Zr O Zr O O O O", "tags": "00101011101100111000011000001111010101111000110011001100011111110000110021212221121112122211212111211121221221111212221222212111111222112222121211111111111111111111111", "positions_angstrom": [[1.993, 1.491, 8.799], [4.124, 2.274, 7.403], [2.69, 8.23, 12.177], [9.264, 4.665, 5.878], [8.958, 8.935, 10.125], [5.684, 2.677, 5.371], [4.655, 10.031, 9.464], [3.664, 3.722, 11.173], [7.956, 0.783, 10.159], [8.797, 4.752, 7.433], [8.588, 7.169, 12.214], [0.855, 5.834, 9.76], [2.145, 7.383, 7.863], [10.11, 0.345, 8.555], [6.538, 4.789, 11.01], [10.329, 9.112, 12.546], [3.487, 3.591, 9.586], [0.971, 0.713, 7.792], [4.201, 2.12, 5.797], [4.209, 0.537, 5.435], [8.827, 8.846, 5.888], [4.089, 10.483, 12.652], [8.718, 10.245, 9.172], [0.707, 1.694, 6.509], [6.186, 9.282, 5.867], [2.077, 8.446, 6.63], [9.853, 7.606, 6.198], [4.667, 9.713, 6.256], [3.346, 0.893, 11.525], [4.182, 0.958, 10.126], [8.079, 4.372, 11.562], [6.802, 4.708, 9.366], [0.854, 7.152, 8.827], [9.258, 3.185, 11.028], [7.365, 2.613, 7.502], [5.269, 3.835, 11.383], [4.688, 10.034, 7.844], [1.949, 0.055, 11.275], [0.281, 5.615, 12.517], [1.003, 8.335, 9.97], [5.19, 8.221, 13.259], [10.065, 7.369, 7.824], [2.804, 2.816, 5.224], [7.881, 3.848, 8.42], [3.149, 2.412, 12.011], [6.968, 0.19, 11.328], [1.689, 9.894, 7.235], [1.978, 3.761, 7.501], [0.314, 3.643, 10.963], [6.047, 6.092, 11.89], [3.549, 8.567, 5.955], [7.71, 10.076, 7.891], [3.759, 8.968, 13.175], [1.046, 5.072, 11.212], [2.926, 2.761, 8.37], [8.186, 3.61, 5.205], [1.425, 3.113, 6.115], [3.515, 8.954, 9.854], [8.977, 8.672, 11.783], [7.782, 9.676, 12.304], [5.596, 6.636, 13.398], [9.203, 2.057, 12.153], [6.538, 1.362, 12.362], [2.196, 8.98, 10.81], [9.304, 6.249, 5.462], [7.235, 2.443, 5.88], [7.643, 9.903, 6.281], [7.726, 0.898, 5.589], [8.856, 3.108, 9.476], [2.643, 4.918, 11.568], [0.268, 4.088, 5.545], [0.856, 7.983, 5.646], [8.304, 4.852, 23.742], [9.466, 8.379, 19.987], [1.76, 3.1, 23.366], [4.643, 4.653, 16.45], [8.302, 1.353, 23.738], [0.289, 10.101, 21.981], [9.675, 8.35, 22.268], [4.084, 1.353, 20.229], [1.646, 8.398, 19.719], [0.287, 3.102, 21.979], [5.38, 8.34, 18.342], [4.503, 1.307, 16.178], [9.401, 4.918, 20.078], [3.012, 10.107, 21.783], [4.181, 8.383, 20.044], [1.761, 10.1, 23.369], [1.761, 6.599, 23.362], [7.012, 6.6, 23.37], [6.826, 3.278, 17.927], [2.886, 3.039, 19.711], [4.427, 8.352, 22.265], [2.931, 10.186, 19.711], [3.055, 8.352, 23.735], [8.022, 10.057, 19.671], [8.156, 6.581, 19.638], [8.243, 3.74, 14.13], [7.008, 3.1, 23.367], [6.997, 1.33, 19.518], [8.15, 3.183, 19.587], [8.518, 10.163, 16.246], [0.612, 1.351, 23.795], [2.067, 4.708, 16.017], [3.055, 4.85, 23.733], [9.675, 1.35, 22.267], [0.257, 1.404, 18.558], [5.864, 8.354, 23.795], [5.537, 3.099, 21.977], [9.34, 0.638, 14.668], [9.447, 1.37, 20.148], [4.391, 10.228, 18.214], [6.019, 1.39, 17.623], [3.014, 6.602, 21.779], [4.182, 6.476, 18.259], [5.539, 6.602, 21.98], [4.422, 1.35, 22.267], [0.614, 4.853, 23.792], [9.357, 6.795, 17.901], [8.263, 10.101, 21.784], [7.01, 10.101, 23.367], [9.673, 4.851, 22.267], [8.305, 8.35, 23.74], [5.435, 4.726, 18.439], [0.614, 8.348, 23.793], [2.688, 6.626, 19.63], [0.301, 8.407, 18.113], [6.92, 4.913, 19.837], [6.899, 9.887, 17.818], [1.606, 1.348, 19.995], [7.697, 8.534, 15.624], [8.262, 6.601, 21.784], [0.289, 6.6, 21.973], [5.863, 4.85, 23.792], [1.743, 10.228, 17.906], [1.721, 4.871, 19.434], [4.426, 4.85, 22.263], [5.861, 1.35, 23.793], [3.008, 3.096, 21.78], [3.054, 1.352, 23.743], [4.196, 4.722, 20.124], [8.259, 3.104, 21.783], [1.622, 6.906, 17.627], [5.541, 10.102, 21.974], [3.065, 2.912, 16.352], [0.409, 4.915, 17.605], [4.277, 8.266, 16.521], [0.663, 10.045, 14.205], [7.96, 1.893, 13.764], [7.238, 1.25, 15.995], [9.619, 3.029, 18.129], [4.271, 6.116, 14.216], [8.974, 5.564, 13.365], [2.861, 9.206, 14.54], [10.457, 9.096, 16.137], [1.716, 2.771, 17.856], [9.494, 5.907, 15.313], [2.064, 1.246, 15.549], [9.466, 10.297, 18.129], [3.271, 10.203, 16.358], [7.887, 6.711, 16.111], [6.903, 8.292, 19.791], [3.524, 6.233, 16.093], [4.254, 2.915, 18.18], [6.684, 6.529, 17.809], [6.91, 6.271, 14.334], [5.968, 9.764, 10.376]]}, "structure_after_r2SCAN": {"cell_angstrom": [10.5, 10.5, 29.0], "elements": "O O O Si O O Si Si O O O O O O Si O O Si Si O O O Si O O Si Si Si Si O O O Si Si O O O O O O O O O Si O Si O O O O O O Si Si Si O Si O Si O Si O O Si O Si Si O O O O O O O Hf O O O Hf O O O Hf O O O O Hf Hf Hf O Hf Hf Hf O Hf Hf O Hf O Hf Hf O O O Hf Hf O O O O O Hf O O O Hf O O O Hf Hf O Hf O Hf Hf O O O O O O O O O Hf O O O O O O O Zr Gd O Gd Zr O O O Zr O O O O O O Zr Zr O Zr O O O O", "tags": "00101011101100111000011000001111010101111000110011001100011111110000110021212221121112122211212111211121221221111212221222212111111222112222121211111111111111111111111", "positions_angstrom": [[1.993, 1.491, 8.799], [4.124, 2.274, 7.403], [2.721, 8.242, 12.101], [9.264, 4.665, 5.878], [8.937, 8.919, 10.036], [5.684, 2.677, 5.371], [4.65, 10.056, 9.448], [3.723, 3.76, 11.149], [7.95, 0.786, 10.138], [8.797, 4.752, 7.433], [8.641, 7.149, 12.058], [0.892, 5.84, 9.746], [2.145, 7.383, 7.863], [10.11, 0.345, 8.555], [6.586, 4.813, 10.943], [10.371, 9.116, 12.374], [3.519, 3.597, 9.571], [0.971, 0.713, 7.792], [4.201, 2.12, 5.797], [4.209, 0.537, 5.435], [8.827, 8.846, 5.888], [4.082, 10.532, 12.623], [8.714, 10.261, 9.145], [0.707, 1.694, 6.509], [6.186, 9.282, 5.867], [2.077, 8.446, 6.63], [9.853, 7.606, 6.198], [4.667, 9.713, 6.256], [3.358, 0.939, 11.494], [4.186, 0.995, 10.098], [8.133, 4.395, 11.463], [6.796, 4.704, 9.314], [0.854, 7.152, 8.827], [9.314, 3.197, 10.964], [7.365, 2.613, 7.502], [5.322, 3.878, 11.387], [4.688, 10.034, 7.844], [1.94, 0.098, 11.3], [0.379, 5.67, 12.494], [0.981, 8.356, 9.944], [5.31, 8.341, 13.042], [10.065, 7.369, 7.824], [2.804, 2.816, 5.224], [7.881, 3.848, 8.42], [3.186, 2.457, 11.986], [6.972, 0.175, 11.303], [1.689, 9.894, 7.235], [1.978, 3.761, 7.501], [0.364, 3.676, 10.948], [6.121, 6.177, 11.706], [3.549, 8.567, 5.955], [7.71, 10.076, 7.891], [3.824, 8.973, 13.064], [1.113, 5.098, 11.193], [2.926, 2.761, 8.37], [8.186, 3.61, 5.205], [1.425, 3.113, 6.115], [3.468, 9.025, 9.816], [8.996, 8.665, 11.675], [7.812, 9.652, 12.243], [5.715, 6.758, 13.199], [9.246, 2.064, 12.069], [6.54, 1.354, 12.321], [2.163, 9.018, 10.778], [9.304, 6.249, 5.462], [7.235, 2.443, 5.88], [7.643, 9.903, 6.281], [7.726, 0.898, 5.589], [8.903, 3.106, 9.424], [2.708, 4.956, 11.54], [0.268, 4.088, 5.545], [0.856, 7.983, 5.646], [8.509, 5.064, 23.354], [9.673, 8.595, 19.651], [1.964, 3.312, 22.978], [4.813, 4.884, 16.144], [8.506, 1.565, 23.35], [0.493, 10.313, 21.593], [9.879, 8.562, 21.879], [4.288, 1.562, 19.847], [1.851, 8.608, 19.373], [0.491, 3.314, 21.591], [5.583, 8.546, 18.022], [4.708, 1.51, 15.85], [9.604, 5.123, 19.686], [3.216, 10.319, 21.395], [4.373, 8.599, 19.694], [1.965, 10.312, 22.98], [1.965, 6.811, 22.974], [7.216, 6.812, 22.982], [6.98, 3.451, 17.599], [3.063, 3.248, 19.339], [4.631, 8.564, 21.876], [3.122, 10.399, 19.355], [3.259, 8.564, 23.346], [8.225, 10.24, 19.331], [8.328, 6.773, 19.302], [8.191, 3.839, 13.997], [7.212, 3.312, 22.979], [7.214, 1.518, 19.174], [8.338, 3.371, 19.217], [8.701, 10.291, 15.981], [0.816, 1.563, 23.406], [2.245, 4.906, 15.694], [3.26, 5.062, 23.344], [9.879, 1.562, 21.879], [0.452, 1.599, 18.206], [6.068, 8.566, 23.406], [5.741, 3.311, 21.588], [9.512, 0.818, 14.478], [9.656, 1.584, 19.787], [4.587, 10.437, 17.881], [6.168, 1.575, 17.336], [3.218, 6.814, 21.39], [4.37, 6.688, 17.937], [5.744, 6.814, 21.592], [4.626, 1.562, 21.879], [0.818, 5.065, 23.404], [9.519, 7.05, 17.587], [8.467, 10.313, 21.395], [7.214, 10.313, 22.978], [9.877, 5.063, 21.879], [8.51, 8.562, 23.352], [5.613, 4.922, 18.092], [0.818, 8.56, 23.405], [2.874, 6.836, 19.277], [0.488, 8.607, 17.792], [7.123, 5.1, 19.475], [7.091, 10.06, 17.513], [1.809, 1.556, 19.63], [7.886, 8.704, 15.283], [8.466, 6.813, 21.396], [0.494, 6.812, 21.584], [6.067, 5.062, 23.403], [1.928, 10.42, 17.561], [1.941, 5.076, 19.059], [4.63, 5.062, 21.874], [6.065, 1.562, 23.405], [3.212, 3.308, 21.391], [3.258, 1.564, 23.354], [4.397, 4.913, 19.76], [8.463, 3.316, 21.394], [1.821, 7.129, 17.282], [5.746, 10.314, 21.586], [3.255, 3.122, 15.991], [0.544, 5.099, 17.228], [4.571, 8.478, 16.217], [0.81, 10.231, 13.882], [7.971, 1.975, 13.674], [7.388, 1.382, 15.732], [9.781, 3.188, 17.765], [4.352, 6.262, 13.942], [9.035, 5.573, 13.237], [2.931, 9.166, 14.434], [10.594, 9.243, 15.845], [1.89, 2.955, 17.493], [9.601, 5.903, 15.169], [2.282, 1.41, 15.197], [9.674, 10.482, 17.82], [3.473, 10.402, 16.042], [8.042, 6.903, 15.874], [7.11, 8.487, 19.474], [3.652, 6.466, 15.824], [4.423, 3.121, 17.822], [6.853, 6.737, 17.536], [7.007, 6.396, 14.152], [5.946, 9.766, 10.37]]}, "run_times": ["melt and quench of 2 cells with the learned potential PET-MAD, 64 runs (167 atoms): 2,199 to 8,080 s each on 4 vCPUs (AMD EPYC, Intel Xeon).", "r²SCAN relaxation in VASP, 128 runs (167 atoms): 835 to 5,429 s each on 16 vCPUs (AMD EPYC, Intel Xeon).", "HSE06 single point in VASP, 4 runs (167 atoms): 1,705 to 3,071 s each on 16 vCPUs (AMD EPYC, Intel Xeon)."]}